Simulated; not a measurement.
{"formula": "Pd5PtSe12", "space_group": "C2/m", "property": "orbital make-up of the electronic states", "method": {"name": "r²SCAN+rVV10, with Löwdin's projections of the states", "program": "our DFT code", "known_error": "In our tests on 61 crystals, our DFT code and VASP agreed within 0.05 eV on a centre and 1 point on a share nine times in ten, but another choice of orbitals often changes a share by 10 to 60% of itself, and typically moves a centre by 0.1 eV, or by 0.3 for an early metal's d and 0.7 for a metal's p."}, "notes": ["Our DFT code projects the states on free atoms' orbitals, made orthogonal by Löwdin's method, and our own script averages over energy, so counts and shares are approximate.", "A shell's centre is the mean energy of the middle 80% of its filled states, over all its element's atoms, and its marks are the means around their 10% and 90% points. Its count includes its share of the bonds, so a formally empty shell has one too.", "Energies are from the Fermi level, and states are counted down to −12 eV, or −17 for Se 4p. A shell may have gaps between its marks, so its centre is a mean and needn't be a level. Weight in a distant band can pull a mark far out, and the centre too.", "Densities of states are of both spins, and are converged to about 5%, except beside narrow peaks and in dips. Those at the Fermi level are averaged over about 0.1 eV, so beside a steep edge they take in its tail.", "The rest of the states lies in shells that aren't named, such as most elements' outer s, or in no orbital, as between the atoms. Most metals' empty p shells aren't projected on, so their neighbours' counts and shares take in part of that weight.", "These states are calculated without spin–orbit coupling, which would split Pt 5d and Se 4p."], "values": {"filled_shells": {"Pd 4d": {"electrons_per_atom": 8.7, "centre_eV": -4.25, "lower_mark_eV": -5.9, "upper_mark_eV": -2.4}, "Pt 5d": {"electrons_per_atom": 8.4, "centre_eV": -4.38, "lower_mark_eV": -6.1, "upper_mark_eV": -2.1}, "Se 4p": {"electrons_per_atom": 4.3, "centre_eV": -3.55, "lower_mark_eV": -6.1, "upper_mark_eV": -1.1}}, "states_at_the_fermi_level_per_eV_per_atom": 0.29, "mean_states_per_eV_per_atom_in_ranges_from_the_fermi_level": {"−1.5 to 0 eV": 0.36, "−0.3 to 0 eV": 0.15, "0 to 0.3 eV": 0.47, "0 to 1.5 eV": 0.72}, "shares_at_the_fermi_level_percent": {"Se 4p": 66, "Pd 4d": 25, "Pt 5d": 2, "the rest": 6}, "states_at_the_fermi_level_per_eV_per_atom_of_its_element": {"Pd 4d": 0.26, "Pt 5d": 0.13, "Se 4p": 0.29}}, "structure": {"cell": {"a": 6.423, "b": 11.124, "c": 10.862, "beta": 101.4}, "sites": [["Pd", "2a", 0, 0, 0], ["Pd", "4g", 0, 0.3333, 0], ["Pd", "4h", 0, 0.1667, 0.5], ["Pt", "2d", 0, 0.5, 0.5], ["Se", "4i", 0.1262, 0, 0.3767], ["Se", "4i", 0.2925, 0, 0.8763], ["Se", "8j", 0.1251, 0.3338, 0.3766], ["Se", "8j", 0.2081, 0.1664, 0.1235]], "relaxed_in": "r²SCAN+rVV10", "starting_structure": "a calculated one from the Alexandria database"}, "ground_state": {"method": "r²SCAN+rVV10", "program": "our DFT code", "energy_above_hull_meV_per_atom": 16, "magnetic_order": "none"}, "notes_on_the_results": {"notes": ["Within 1.5 eV of the Fermi level the density of states, per eV and atom and averaged over about 0.1 eV, is highest (1.07) at +1.20 eV. Within 1.5 eV of the Fermi level it is lowest (0.13) at −0.20 eV."]}, "run_times": {"this_property": ["Our DFT code, r²SCAN+rVV10 single point with density of states (18 atoms, 196 k-points, 1,008-point k-mesh for the density of states): 78 s on 16 vCPUs (AMD EPYC)."]}}